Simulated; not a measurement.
{"material": "amorphous SiO₂/largely crystalline HfO₂ with an oxide layer of 50% Ta and 50% W, at 3.6×10¹⁴ cations/cm²", "family": "thinner and thicker dipole layers between amorphous silica and largely crystalline hafnia", "design": {"dopant": "W", "codopant": "Ta", "share": 50, "cations": 4}, "added_cations_1e14_per_cm2": {"Ta": 1.81, "W": 1.81}, "method": "Learned potentials made this structure. NEP89 quenched the two films, and PET-MAD relaxed them, and then, with every mass set to 25 u, melted the middle of the stack at 5000 K, held it at 3200 K for 4.5 ps, cooled it to 1400 K in 9 ps and then to 100 K, and relaxed it. r²SCAN at 500 eV (PAW, Γ point, dipole correction) then relaxed it for up to 12 steps, towards 0.12 eV/Å. Atoms tagged 0 stayed where the potentials put them, and those tagged 2 moved as one body. The undoped stacks' and crystalline oxides' values were calculated beforehand in the DFT code, with the same PAW files. A threshold shift is the vacuum step of a blank, which is the same stack with a layer of HfO₂, less this stack's. The blank's layer has as many cations as this one. What HSE06 adds to the blank is taken from a blank with eight. No cell was tested for whether bonds still join the silica to the hafnia.", "check_against_measurements": "At this dose the method failed its check. With La, Al and Y, mean shifts from the blank were 0.165 V off, where predicting no shift gives 0.166, though the three came out in the measured order. From the stack with no layer, which wasn't the check's zero, they were 0.05 V off. The measured values were interpolated or scaled from other doses, and the other elements and quantities are unchecked at this one. Measured with Ta alone, in other stacks: about +0.1 V from a cap of unknown dose (Sato et al., VLSI Symposium 2008). No measured shift was compared for W.", "limits": "There is no silicon channel, gate metal or fixed charge, and the layer was put at the interface by hand. The potentials have no explicit long-range electrostatics. PET-MAD's energies favour large dipoles more than r²SCAN's do, so it probably exaggerates differences between layers. The slab's free faces can set its gap. The melt's height is fixed by an assumed volume for each oxide, which the added thickness mostly repeats.", "note": "This is one small glass. Its step scatters from glass to glass by 0.6 to 1.2 V, depending on the layer, so only the mean of many is a prediction. A state's shares are as the DFT code divides it among the atoms, and another division would give other shares.", "zero_of_the_shifts": "The blank only adds HfO₂ to HfO₂, which should shift nothing, yet its vacuum step lies 0.21 ± 0.05 V from that of the stack with no layer, for an unknown cause. So the zero of these shifts is unsure by about that much, and those from the blank were mostly more negative than the measured ones. This layer's mean shift is negative from the blank and positive from the stack with no layer, so the calculation doesn't show which way it moves a threshold.", "threshold_shift_of_all_cells_V": {"mean": -0.165, "standard_error": 0.078, "cells": 126, "mean_from_the_stack_with_no_layer": 0.047}, "r2SCAN": {"vacuum_step_hafnia_less_silica_eV": -2.105, "slab_gap_eV": 4.409, "highest_filled_state_shares": {"O": 0.96, "Si": 0.0, "Hf": 0.02, "W": 0.01, "Ta": 0.0}, "lowest_empty_state_shares": {"O": 0.4, "Si": 0.0, "Hf": 0.59, "W": 0.0, "Ta": 0.0}, "threshold_shift_V": 0.834, "largest_force_left_eV_per_angstrom": 0.16, "dopants": {"Ta": {"effective_coordination_number": 3.94, "oxygen_bond_angstrom": 1.873, "share_of_its_oxygens_on_Si": 0.12, "share_of_its_oxygens_on_Hf": 0.62}, "W": {"effective_coordination_number": 3.9, "oxygen_bond_angstrom": 1.795, "share_of_its_oxygens_on_Si": 0.12, "share_of_its_oxygens_on_Hf": 0.62}}, "Si_O_Si_bridges": 47, "oxygens_on_one_Si": 2, "O_O_bonds": 0}, "structure_from_the_learned_potentials": {"cell_angstrom": [10.5, 10.5, 29.0], "elements": "O O Si Si O O O O O Si O O O Si Si Si O O Si O Si O O Si O Si O Si O O O O O O O Si Si O Si O Si Si Si O O O Si Si O Si O O O O Si O O Si O O O O O O Si O O O O O Si O Hf O O O O Hf Hf Hf O O O O O Hf O Hf O Hf O O O O Hf Hf O O Hf O O O Hf Hf Hf O O O O Hf O O Hf O O Hf Hf O O O O O O O O Hf O Hf O O O O Hf O O O Hf Hf O Hf O O Hf O W W O O O O Ta O O Ta O O O O O", "tags": "010111000101001111101011001110110110000000100001010000011011101101010011221212221111212121112222121211121222112221121122122111121112122122211212111111111111111", "positions_angstrom": [[4.548, 9.423, 6.511], [9.82, 3.402, 9.626], [1.286, 8.733, 9.12], [0.641, 2.506, 10.004], [2.413, 10.124, 12.52], [3.82, 0.269, 10.491], [8.358, 1.677, 8.681], [8.595, 7.397, 7.975], [8.01, 4.345, 7.786], [4.097, 6.651, 10.456], [7.079, 8.586, 6.022], [0.677, 1.482, 11.277], [4.397, 6.359, 8.898], [4.321, 5.8, 7.402], [6.289, 8.699, 13.174], [3.756, 9.641, 11.666], [8.993, 8.684, 10.261], [7.851, 5.174, 12.269], [9.279, 5.821, 11.769], [0.946, 1.65, 8.663], [9.374, 7.364, 9.377], [2.76, 8.645, 8.433], [6.003, 1.439, 9.927], [4.143, 3.49, 12.76], [8.089, 6.135, 5.795], [7.242, 4.876, 6.442], [6.612, 9.044, 14.744], [4.397, 1.704, 10.032], [7.814, 7.146, 16.145], [6.336, 0.711, 5.539], [7.584, 9.235, 12.367], [2.712, 5.946, 10.924], [6.229, 2.314, 7.579], [6.232, 7.092, 13.166], [2.66, 4.168, 12.764], [0.662, 1.818, 7.052], [0.393, 9.435, 6.445], [3.767, 2.085, 8.513], [6.037, 2.273, 5.981], [2.039, 2.406, 6.477], [8.977, 3.139, 8.25], [6.831, 1.205, 8.579], [1.011, 10.449, 11.723], [0.237, 0.528, 6.146], [6.647, 10.227, 7.958], [4.456, 2.57, 5.84], [3.451, 2.866, 7.096], [9.056, 8.78, 11.894], [1.895, 8.942, 6.004], [1.79, 4.748, 11.508], [9.952, 2.892, 6.968], [6.951, 3.549, 5.47], [3.434, 4.455, 7.378], [9.718, 8.455, 5.852], [8.378, 7.651, 6.387], [4.262, 2.722, 11.309], [1.754, 3.622, 10.335], [3.227, 8.516, 6.859], [10.156, 9.872, 12.371], [0.244, 5.092, 11.92], [3.845, 8.188, 10.929], [3.613, 6.975, 6.531], [5.391, 4.508, 12.992], [5.501, 6.054, 11.007], [6.135, 9.835, 6.461], [8.962, 6.036, 10.179], [0.512, 7.299, 9.297], [9.433, 7.298, 12.43], [0.296, 9.447, 8.058], [5.799, 5.492, 6.835], [6.298, 5.685, 12.368], [1.321, 9.581, 10.419], [1.404, 0.109, 22.001], [5.239, 8.863, 21.522], [8.991, 3.646, 19.627], [0.036, 0.113, 23.474], [1.11, 7.208, 19.872], [9.242, 1.858, 23.101], [1.404, 7.109, 22.0], [9.242, 8.857, 23.104], [9.063, 7.015, 19.492], [1.09, 6.786, 16.22], [1.046, 8.881, 17.903], [8.821, 1.926, 17.92], [5.284, 7.112, 23.48], [7.569, 7.038, 18.113], [8.096, 0.108, 23.529], [4.867, 5.365, 19.377], [2.516, 1.859, 21.717], [10.107, 5.265, 19.531], [3.761, 3.583, 19.6], [5.524, 0.588, 15.6], [0.037, 7.112, 23.474], [8.096, 3.609, 23.528], [3.989, 8.857, 23.105], [6.653, 7.109, 22.006], [3.5, 5.41, 17.809], [10.489, 5.365, 21.516], [2.224, 0.016, 17.966], [7.764, 1.859, 21.717], [3.8, 7.118, 19.664], [4.114, 8.158, 14.966], [7.512, 3.534, 18.021], [1.404, 3.609, 22.0], [4.961, 8.845, 19.397], [8.096, 7.108, 23.53], [5.285, 0.111, 23.478], [7.765, 5.36, 21.717], [3.821, 0.225, 19.215], [4.943, 1.928, 19.45], [7.767, 8.858, 21.718], [5.285, 3.611, 23.48], [3.988, 5.358, 23.106], [6.414, 5.369, 18.046], [1.078, 3.537, 19.857], [3.989, 1.858, 23.107], [7.671, 0.224, 18.191], [6.341, 7.27, 19.8], [10.49, 8.863, 21.517], [5.238, 5.364, 21.522], [9.071, 5.154, 17.475], [0.036, 3.61, 23.472], [2.844, 3.61, 23.528], [3.049, 0.019, 16.172], [1.192, 3.908, 16.172], [10.256, 1.86, 19.406], [6.264, 1.78, 17.951], [6.654, 0.108, 22.006], [3.87, 2.545, 17.247], [8.08, 0.156, 16.2], [6.331, 3.559, 19.807], [2.844, 0.108, 23.528], [2.262, 7.074, 18.147], [10.489, 1.864, 21.515], [2.518, 8.859, 21.714], [1.081, 0.066, 19.871], [9.24, 5.359, 23.102], [6.653, 3.609, 22.006], [5.238, 1.864, 21.522], [2.286, 3.67, 18.057], [1.045, 5.345, 18.2], [2.843, 7.109, 23.527], [10.222, 8.86, 19.418], [2.516, 5.359, 21.715], [8.245, 8.906, 15.721], [0.067, 5.314, 16.159], [9.615, 8.803, 14.744], [8.745, 8.854, 17.784], [3.622, 8.64, 17.737], [6.323, 0.045, 19.865], [5.121, 2.351, 15.822], [5.03, 9.59, 12.676], [6.132, 8.949, 17.643], [4.583, 9.383, 16.099], [4.268, 2.626, 14.145], [9.784, 5.295, 14.644], [6.609, 3.414, 16.088], [1.251, 1.802, 17.959], [9.09, 0.093, 19.639]]}, "structure_after_r2SCAN": {"cell_angstrom": [10.5, 10.5, 29.0], "elements": "O O Si Si O O O O O Si O O O Si Si Si O O Si O Si O O Si O Si O Si O O O O O O O Si Si O Si O Si Si Si O O O Si Si O Si O O O O Si O O Si O O O O O O Si O O O O O Si O Hf O O O O Hf Hf Hf O O O O O Hf O Hf O Hf O O O O Hf Hf O O Hf O O O Hf Hf Hf O O O O Hf O O Hf O O Hf Hf O O O O O O O O Hf O Hf O O O O Hf O O O Hf Hf O Hf O O Hf O W W O O O O Ta O O Ta O O O O O", "tags": "010111000101001111101011001110110110000000100001010000011011101101010011221212221111212121112222121211121222112221121122122111121112122122211212111111111111111", "positions_angstrom": [[4.548, 9.423, 6.511], [9.811, 3.404, 9.629], [1.286, 8.733, 9.12], [0.626, 2.504, 10.003], [2.39, 10.135, 12.519], [3.798, 0.29, 10.487], [8.358, 1.677, 8.681], [8.595, 7.397, 7.975], [8.01, 4.345, 7.786], [4.065, 6.669, 10.447], [7.079, 8.586, 6.022], [0.649, 1.474, 11.271], [4.397, 6.359, 8.898], [4.321, 5.8, 7.402], [6.26, 8.736, 13.156], [3.721, 9.655, 11.648], [9.005, 8.69, 10.264], [7.802, 5.233, 12.29], [9.242, 5.851, 11.789], [0.946, 1.65, 8.663], [9.376, 7.371, 9.376], [2.76, 8.645, 8.433], [5.996, 1.449, 9.927], [4.101, 3.508, 12.775], [8.089, 6.135, 5.795], [7.242, 4.876, 6.442], [6.55, 9.193, 14.688], [4.393, 1.72, 10.035], [7.369, 7.329, 16.488], [6.336, 0.711, 5.539], [7.552, 9.222, 12.323], [2.674, 5.962, 10.9], [6.229, 2.314, 7.579], [6.162, 7.124, 13.243], [2.63, 4.207, 12.759], [0.662, 1.818, 7.052], [0.393, 9.435, 6.445], [3.767, 2.085, 8.513], [6.037, 2.273, 5.981], [2.039, 2.406, 6.477], [8.977, 3.139, 8.25], [6.831, 1.205, 8.579], [0.982, 10.447, 11.73], [0.237, 0.528, 6.146], [6.647, 10.227, 7.958], [4.456, 2.57, 5.84], [3.451, 2.866, 7.096], [9.042, 8.789, 11.892], [1.895, 8.942, 6.004], [1.752, 4.774, 11.505], [9.952, 2.892, 6.968], [6.951, 3.549, 5.47], [3.434, 4.455, 7.378], [9.718, 8.455, 5.852], [8.378, 7.651, 6.387], [4.254, 2.729, 11.333], [1.724, 3.629, 10.354], [3.227, 8.516, 6.859], [10.139, 9.865, 12.411], [0.208, 5.116, 11.958], [3.796, 8.205, 10.908], [3.613, 6.975, 6.531], [5.352, 4.519, 13.028], [5.456, 6.098, 11.053], [6.135, 9.835, 6.461], [8.946, 6.06, 10.201], [0.512, 7.299, 9.297], [9.413, 7.322, 12.47], [0.296, 9.447, 8.058], [5.799, 5.492, 6.835], [6.245, 5.724, 12.415], [1.294, 9.572, 10.429], [0.56, 0.199, 22.335], [4.395, 8.954, 21.856], [8.218, 3.757, 19.993], [-0.808, 0.203, 23.808], [0.275, 7.262, 20.201], [8.398, 1.949, 23.435], [0.56, 7.2, 22.334], [8.398, 8.948, 23.438], [8.251, 7.067, 19.714], [0.399, 6.874, 16.572], [0.252, 8.954, 18.254], [8.09, 2.044, 18.266], [4.44, 7.202, 23.814], [6.738, 7.279, 18.396], [7.252, 0.199, 23.863], [4.129, 5.444, 19.671], [1.672, 1.949, 22.051], [9.368, 5.345, 19.817], [3.026, 3.589, 19.768], [4.878, 0.573, 15.984], [-0.807, 7.202, 23.808], [7.252, 3.7, 23.862], [3.145, 8.948, 23.439], [5.809, 7.2, 22.34], [2.797, 5.536, 18.122], [9.645, 5.455, 21.851], [1.423, 0.085, 18.259], [6.92, 1.95, 22.052], [3.003, 7.192, 20.017], [3.752, 8.34, 15.216], [6.812, 3.674, 18.33], [0.56, 3.7, 22.334], [4.14, 8.915, 19.74], [7.252, 7.199, 23.865], [4.441, 0.201, 23.812], [6.921, 5.45, 22.051], [3.052, 0.35, 19.453], [4.245, 1.982, 19.804], [6.923, 8.949, 22.052], [4.441, 3.701, 23.814], [3.144, 5.449, 23.44], [5.723, 5.513, 18.36], [0.308, 3.632, 20.195], [3.145, 1.948, 23.441], [6.942, 0.364, 18.52], [5.527, 7.374, 20.142], [9.646, 8.954, 21.851], [4.394, 5.454, 21.857], [8.447, 5.043, 17.71], [-0.808, 3.701, 23.806], [2.0, 3.7, 23.862], [2.239, 0.073, 16.458], [0.536, 4.006, 16.4], [9.519, 1.985, 19.741], [5.504, 1.912, 18.246], [5.81, 0.198, 22.34], [3.147, 2.833, 17.131], [7.476, 0.27, 16.55], [5.554, 3.679, 20.144], [2.0, 0.199, 23.863], [1.478, 7.142, 18.487], [9.645, 1.954, 21.849], [1.674, 8.95, 22.048], [0.299, 0.16, 20.192], [8.396, 5.449, 23.436], [5.809, 3.7, 22.34], [4.394, 1.955, 21.856], [1.602, 3.743, 18.235], [0.35, 5.381, 18.506], [1.999, 7.199, 23.861], [9.418, 8.959, 19.756], [1.672, 5.45, 22.05], [7.829, 9.076, 15.998], [-0.614, 5.388, 16.42], [9.363, 9.064, 15.277], [7.988, 9.034, 18.188], [2.832, 8.708, 18.069], [5.529, 0.147, 20.192], [4.586, 2.423, 16.007], [4.987, 9.594, 12.66], [5.358, 9.004, 17.99], [3.824, 9.514, 16.471], [4.128, 2.646, 14.178], [9.199, 5.401, 14.864], [6.041, 3.496, 16.383], [0.542, 1.905, 18.277], [8.31, 0.231, 20.005]]}, "run_times": ["melt and quench of 2 cells with the learned potential PET-MAD, 64 runs (159 atoms): 2,509 to 5,052 s each on 4 vCPUs (AMD EPYC, Intel Xeon).", "r²SCAN relaxation, 128 runs (159 atoms): 104 to 680 s each on 16 vCPUs (AMD EPYC, Intel Xeon).", "HSE06 single point, 4 runs (159 atoms): 399 to 726 s each on 16 vCPUs (AMD EPYC)."]}